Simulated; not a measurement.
{"formula": "CaAg2O4", "space_group": "I4_1/a", "property": "point defect", "of": {"defect": "interstitial Ca"}, "method": {"name": "HSE06 supercell at one k-point, with the atoms held where r²SCAN left them after a search in PBEsol, and corrected for its size", "program": "VASP 6.6.1, with our DFT code for the band gap and the permittivities, and pydefect 0.10.1 for the correction"}, "notes": ["Charges from +2 to 0 were calculated, in a supercell of 70 atoms whose images lie 10.1 Å apart. There, at one mean-value k-point, away from Γ, VASP relaxed eight defect structures with PBEsol, and then, with r²SCAN, the best at each charge that the defect held. A relaxation stops, often at its first step in the second functional, once it is predicted to gain under 4 meV more in the first or 8 meV in the second, and that gain is counted. One that runs out of steps may have up to 50 meV left. The size correction (after Kumagai and Oba) uses a static permittivity of 10.5 to 13.5 by axis.", "Only its likeliest places were calculated, so a lower one may have been missed. Only the nearest neighbours are listed, so longer bonds may be left out.", "The remaining notes are on the crystal's structure and ground state.", "In our tests on oxides and fluorides of Cu or Ag that is beyond divalent, the gap in r²SCAN was typically 45 to 65% narrower than HSE06's, which may itself be too wide."], "caution": "Some of these results are doubtful; see the notes after them.", "values": {"host_band_gap_eV": 2.48, "stable_charges": [2, 1, 0], "further_charges_may_be_stable": true, "transition_levels": [{"charges": "+2/+1", "above_valence_band_eV": 1.22, "below_conduction_band_eV": 1.26}, {"charges": "+1/0", "above_valence_band_eV": 1.67, "below_conduction_band_eV": 0.81}]}, "structure": {"origin_choice": 2, "cell": {"a": 5.939, "c": 10.056}, "sites": [["Ag", "8c", 0, 0, 0], ["Ca", "4b", 0, 0.25, 0.625], ["O", "16f", 0.1488, 0.0456, 0.8233]], "relaxed_in": "r²SCAN", "starting_structure": "a calculated one from the Materials Project"}, "ground_state": {"method": "r²SCAN", "program": "our DFT code", "energy_above_hull_meV_per_atom": 0, "magnetic_order": "none"}, "notes_on_the_results": {"notes": ["VASP then ran HSE06 on three of the defect's structures and on the perfect cell, with the atoms held. Those are the states that were stable in r²SCAN or might become so, and the hybrid hasn't tested any other charge. The valence-band top is the perfect cell's highest level, moved by r²SCAN's step from its k-point to the true top, and the gap of 2.5 eV is HSE06's by our DFT code.", "As the Fermi level rises through the gap, the defect's charge goes from +2 to +1, then 0. (+2/+1) lies 1.22 eV above the valence-band top and 1.26 eV below the conduction-band bottom. (+1/0) lies 1.67 eV above the valence-band top and 0.81 eV below the conduction-band bottom. No negative state was found to be stable in the gap.", "Counting from the valence-band top, the study from r²SCAN's energies, in the same gap, has (+2/+1) at 1.27 eV; (+1/0) at 1.77 eV.", "At a charge of +2, it has 5 O at 2.11 to 2.44 Å, and one Ca atom has moved 0.8 Å away from it. At a charge of +1, with one unpaired electron and 71% of the atoms' spin on one Ag and two O, it has 6 O at 2.15 to 2.46 Å, and one Ag atom has moved 1.8 Å away from it. At a charge of 0, it has 6 O at 2.16 to 2.43 Å, and one Ag atom has moved 1.9 Å away from it.", "No run was made at a negative charge, since the search stops where PBEsol shows no level of the defect's own for more electrons, so such a state isn't ruled out.", "HSE06 often makes so wide a gap too narrow, by a few tenths of an eV or, in the widest, by over 2 eV, so levels may lie further from one edge or both than is given, and one just inside the true gap may be missed.", "The remaining notes are on the crystal's structure and ground state.", "Learned potentials relaxed some other structures of this formula and put them higher, and DFT didn't calculate them, so one may still be lower."], "on_the_method": {"known_error": "This sort of defect wasn't checked systematically, but donors' levels deeper than 0.1 eV were 0.3 eV from measured ones on average, and anion vacancies' 0.5 eV."}}, "run_times": {"this_property": ["Our DFT code, r²SCAN single point (14 atoms, 4×4×4 k-mesh): 6 s on 4 vCPUs (Intel Xeon Platinum 8488C).", "Our DFT code, HSE06 single point with band energies (14 atoms, 5×5×5 k-mesh, bands at 2 k-points): 89 s on 16 vCPUs (Intel Xeon).", "Our DFT code, r²SCAN single point with band energies (14 atoms, 5×5×5 k-mesh, bands at 4 k-points): 15 s on 4 vCPUs (Intel Xeon).", "Our DFT code, r²SCAN DFPT Γ-point phonons, permittivity and Born charges with their ground state (14 atoms, 128 k-points, further k-points of its own for the field's response): 41 s on 16 vCPUs (AMD EPYC).", "pydefect, finite-size charge corrections, 10 runs: 2 to 3 s each on 4 vCPUs, summing to 25 s.", "Its runs, timed or not, include those on the perfect crystal, and the semilocal search for the defect's structures."]}}